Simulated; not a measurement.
{"formula": "NiHfSnS3", "space_group": "Cmcm", "property": "band gap", "method": {"name": "HSE06, without phonons or spin–orbit coupling, but for the values that name the coupling", "program": "dft", "known_error": "In our tests on eight compounds of Cr, Fe, Co or Ni without moments, HSE06's gap was always wider than the measured one, by 0.5 to 2.3 eV, about as much as it lay above plain r²SCAN's."}, "notes": ["The change that spin–orbit coupling makes to the gap is from HSE06 made self-consistent with it."], "values": {"band_gap_eV": 0.5, "gap_type": "direct", "valence_top_at": "Γ", "conduction_bottom_at": "Γ", "least_direct_gap_eV": 0.5, "band_gap_with_spin_orbit_eV": 0.51, "least_direct_gap_with_spin_orbit_eV": 0.51}, "structure": {"cell": {"a": 3.604, "b": 13.356, "c": 9.694}, "sites": [["Ni", "4c", 0, 0.4327, 0.25], ["Hf", "4a", 0, 0, 0], ["Sn", "4c", 0, 0.784, 0.25], ["S", "4c", 0, 0.0501, 0.25], ["S", "8f", 0, 0.3668, 0.0359]], "relaxed_in": "r²SCAN+rVV10", "starting_structure": "a calculated one from the Alexandria database"}, "ground_state": {"method": "r²SCAN+rVV10", "program": "dft", "energy_above_hull_meV_per_atom": 101, "band_gap_eV": 0.16, "band_gap_with_spin_orbit_eV": 0.16, "magnetic_order": "none"}, "notes_on_the_results": {"notes": ["The coupling changes the ground state's gap by at most a third, and on average narrows its direct gaps by under a third of the least one, so the bands are taken not to be inverted by it."]}, "run_times": {"this_property": ["HSE06 single point with band energies, 6 runs (12 atoms): from 14 s (24 k-points, bands at 5 k-points) to 49 s (80 k-points, bands at 3 k-points) on 16 vCPUs, summing to 3.0 min.", "HSE06 single point, 3 runs (12 atoms): from 13 s (48 k-points) to 22 s (80 k-points) on 16 vCPUs, summing to 50 s.", "HSE06+SOC single point (12 atoms, 48 k-points): 3.5 min on 16 vCPUs (Intel Xeon).", "HSE06+SOC single point with band energies (12 atoms, 48 k-points, bands at 4 k-points): 3.7 min on 32 vCPUs (Intel Xeon).", "Together these used 3.9 vCPU-hours."]}}